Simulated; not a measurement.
{"formula": "In2Se2S", "space_group": "I4_1md", "property": "point defect", "of": {"defect": "interstitial Se"}, "method": {"name": "r²SCAN+rVV10 supercell at one k-point, searched from several starting structures in PBEsol, corrected for its size, and set against HSE06's band edges", "program": "VASP 6.6.1, with our DFT code for the band edges and the permittivity, and pydefect 0.10.1 for the correction", "known_error": "This sort of defect wasn't checked systematically, but donors' levels deeper than 0.1 eV were 0.4 eV from measured ones on average, and anion vacancies' 0.6 eV; formation energies were 0.5 eV off for Schottky and Frenkel pairs, nearly all in halides, and a like calculation of neutral oxygen vacancies was 0.8 eV off."}, "notes": ["Charges from +2 to −2 were calculated, in a supercell of 50 atoms whose images lie 12.0 Å apart. There, at one mean-value k-point, away from Γ, VASP relaxed 22 defect structures with PBEsol, and then, with r²SCAN+rVV10, the best at each charge that the defect held. A relaxation stops, often at its first step in the second functional, once it is predicted to gain under 4 meV more in the first or 8 meV in the second, and that gain is counted. One that runs out of steps may have up to 50 meV left. The size correction (after Kumagai and Oba) uses a static permittivity of 7.1 to 8.3 by axis.", "The remaining notes are on the crystal's structure and ground state.", "The gap in r²SCAN+rVV10 is typically 20 to 30% too narrow, by our tests."], "caution": "Some of these results are doubtful; see the notes after them.", "values": {"host_band_gap_eV": 2.35, "stable_charges": [2, 0, -2], "further_charges_may_be_stable": true, "transition_levels": [{"charges": "+2/0", "above_valence_band_eV": 0.22, "below_conduction_band_eV": 2.13}, {"charges": "0/-2", "above_valence_band_eV": 1.82, "below_conduction_band_eV": 0.53}], "formation_energy_with_fermi_level_at_valence_band_top_eV": {"+2": -0.08, "+1": 0.46, "0": 0.35, "-2": 4.0}, "formation_energy_with_fermi_level_in_mid_gap_eV": 0.35, "growth_for_these_energies": {"favours_the_defect": "most", "chemical_potentials_from_elements_at_0_K_eV": {"Se": 0.0}, "in_equilibrium_with": ["the phases into which the crystal would decompose, in its place", "elemental Se"]}, "opposite_growth": {"chemical_potentials_from_elements_at_0_K_eV": {"Se": -0.75}, "in_equilibrium_with": ["the phases into which the crystal would decompose, in its place", "solid In₂Se₃ (structure by analogy)", "solid InSe from the Materials Project"], "adds_to_formation_energy_eV": 0.75}}, "structure": {"cell": {"a": 7.421, "c": 11.952}, "sites": [["In", "8b", 0, 0.2388, 0], ["Se", "8b", 0, 0.24, 0.2171], ["S", "4a", 0, 0, 0.6297]], "relaxed_in": "r²SCAN+rVV10", "starting_structure": "a calculated one from the Alexandria database"}, "ground_state": {"method": "r²SCAN+rVV10", "program": "our DFT code", "energy_above_hull_meV_per_atom": 86, "magnetic_order": "none"}, "notes_on_the_results": {"notes": ["Aligned by the mean electrostatic potential, HSE06's valence-band top lies 0.29 eV below r²SCAN+rVV10's, and its conduction-band bottom 0.24 eV above r²SCAN+rVV10's, whose gap is 1.83 eV with the supercell's settings. Unless it is said below, a deep level stays put while those edges move, so its depth changes by that edge's shift.", "The level (+2/0) takes more than one electron at once (negative U), and there the charge +1 lies 0.32 eV higher. The level (0/−2) takes more than one electron at once, but there the charge −1 lies 0.08 eV higher with its hole self-trapped (and its self-interaction taken out), so near that a negative U isn't shown.", "At a charge of −2, it has 2 In at 2.59 to 2.63 Å, and one S atom has moved 2.1 Å away from it. At a charge of 0, it has 1 S at 2.24 Å and 1 In at 2.55 Å, and one S atom has moved 1.1 Å away from it. At a charge of +2, it has 3 S at 2.32 to 2.64 Å, and 2 S atoms have moved 1.3 Å towards it.", "These energies put the crystal 86 meV per atom above its competing phases of other formulas, so it is taken as level with them, which narrows the chemical potentials' range or fixes them.", "The following capture's numbers are only for information, and aren't settled, since one of its two states is never stable. At a charge of −1 the defect can capture an electron from the conduction-band bottom, which frees 0.61 eV. The atoms then move, by 11.2 amu^½ Å in mass-weighted distance, and give 0.64 eV to phonons, which is more than that, so it gives off no light. Of that relaxation, 0.20 eV is the correction for the cell's size, mostly for the ions' polarisation beyond it. The motion and its forces are only those within the cell. By the forces that set off that motion, the phonons' mean energy is 21 meV, and so the Huang–Rhys factor is 31. The two states' parabolas cross 0.00 eV up, which is the classical barrier to capture without light. Any error in HSE06's gap passes into these energies. This capture is at the level (−1/−2), 1.74 eV above the valence-band top and 0.61 eV below the conduction-band bottom. That isn't among the levels above, since the state at a charge of −1 misses being stable by 0.08 eV where it comes nearest. In that state the hole traps itself. 42% of its orbital is on one Se, with 36% on one S nearby. The Se's 3 bonds to In, of 2.59 to 3.17 Å, lengthen by between 0.01 and 1.15 Å. The Se moves 0.95 Å relative to those neighbours.", "At a charge of +2 and 0 at least one starting structure didn't settle, or rearranged the whole cell, and is left out. That near the valence-band top, and at so high a charge, (+2/0) may not lie in the gap at all, given the error of the correction for the cell's size.", "With the Fermi level at the valence-band top, the formation energy is 2.25 eV at a charge of −1. By these runs that charge is never stable.", "With the Fermi level less than 0.04 eV above the valence-band top, or less than 0.35 eV below the conduction-band bottom, its energy is below zero, so it would form until it had pushed the Fermi level back. No growth is in equilibrium with so unstable a crystal. Its own atoms' chemical potentials are on average 0.09 eV higher than those that are used, and one element's may be many times that, which would shift the formation energies, but not the levels.", "The level (+2/0) lies inside r²SCAN's own valence band, and would leave the gap if it moved with that edge to HSE06's. Only its likeliest places were calculated, so a lower one may have been missed. At a charge of −2 it has pushed one S so far that it may have taken that atom's site, and left that atom as the interstitial. The two may then cost less apart. Only the nearest neighbours are listed, so longer bonds may be left out."]}, "run_times": {"this_property": ["Our DFT code, r²SCAN single point, 2 runs (10 atoms): 5 s (3×3×3 k-mesh) and 13 s (5×5×5 k-mesh) on 4 vCPUs (Intel Xeon).", "Our DFT code, r²SCAN single point with band energies, 4 runs (10 atoms): from 9 s (3×3×3 k-mesh, bands at 8 k-points) to 32 s (3×3×3 k-mesh, bands at 42 k-points) on 4 vCPUs (Intel Xeon), summing to 72 s.", "Our DFT code, HSE06 single point with band energies (10 atoms, 3×3×3 k-mesh, bands at 2 k-points): 61 s on 16 vCPUs (AMD EPYC).", "Our DFT code, r²SCAN DFPT Γ-point phonons, permittivity and Born charges with their ground state (10 atoms, 75 k-points, further k-points of its own for the field's response): 85 s on 4 vCPUs (AMD EPYC 9R45).", "pydefect, finite-size charge corrections, 25 runs: 2 to 6 s each on 4 vCPUs, summing to 75 s.", "Its runs, timed or not, include those on the perfect crystal, and any on an element, but not those behind its hull of competing phases."]}}